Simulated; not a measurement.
{"formula": "BiGaTe", "space_group": "Cm", "property": "a calculation that gave no result", "of": {"calculation": "an absorption spectrum with spin–orbit coupling", "settings": {"gap": "HSE06", "wavelength": 589, "thickness": 500}}, "method": {"name": "an absorption spectrum with spin–orbit coupling, for the crystal as relaxed in r²SCAN+rVV10", "program": "dft"}, "notes": ["The remaining notes are on the crystal's structure and ground state.", "The ground state's two gaps alone don't show whether spin–orbit coupling has inverted the bands.", "Without spin–orbit coupling, the gap in r²SCAN+rVV10 of a compound of Pb, Bi or Po can be far wider than the real one, as it is in PbTe and Bi₂Te₃.", "With spin–orbit coupling a gap in r²SCAN+rVV10 is usually too narrow, unless the bands are inverted, so it needn't be nearer the real one than the gap without."], "structure": {"cell": {"a": 12.845, "b": 4.24, "c": 7.485, "beta": 114.08}, "sites": [["Bi", "2a", 0, 0, 0], ["Bi", "2a", 0.3316, 0, 0.7766], ["Ga", "2a", 0.103, 0, 0.7369], ["Ga", "2a", 0.3358, 0, 0.4128], ["Te", "2a", 0.5561, 0, 0.489], ["Te", "2a", 0.7542, 0, 0.1849]], "relaxed_in": "r²SCAN+rVV10", "starting_structure": "a calculated one from the Alexandria database"}, "ground_state": {"method": "r²SCAN+rVV10", "program": "dft", "energy_above_hull_meV_per_atom": 85, "magnetic_order": "none"}, "notes_on_the_results": {"notes": ["With spin–orbit coupling r²SCAN's bands have no gap, against 0.36 eV without it, and a metal's spectrum with the coupling hasn't been set up here."]}, "run_times": {"this_calculation": ["r²SCAN single point, 2 runs (6 atoms): 12 s (60 k-points) and 14 s (200 k-points) on 4 vCPUs (Intel Xeon).", "r²SCAN single point with band energies (6 atoms, 120 k-points, bands at 217 k-points): 10 s on 16 vCPUs (AMD EPYC).", "r²SCAN single point with band energies, 3 runs (6 atoms, 120 k-points): from 17 s (bands at 30 k-points) to 25 s (bands at 73 k-points) on 4 vCPUs (Intel Xeon), summing to 66 s.", "r²SCAN+SOC single point with band energies (6 atoms, 100 k-points, with a search for the band edges over many further k-points): 16 s on 16 vCPUs (Intel Xeon).", "Together these used 13 vCPU-minutes."]}}